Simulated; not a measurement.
{"formula": "ZrGa3", "space_group": "I4/mmm", "property": "surface energy and work function", "of": {"face": "(1 0 1)", "terminations": ["Ga, with Ga at 0.47 Å, Ga at 0.96 Å and Zr at 1.47 Å beneath it as cut", "Ga, with Ga at 0.49 Å and Zr at 0.99 Å beneath it as cut"]}, "method": {"name": "r²SCAN on a slab", "program": "dft", "known_error": "In our r²SCAN tests, work functions were 0.2 eV too low on average and up to 0.7 (37 faces of 16 crystals), and five elements' mean surface energies within 21% of measurement; compounds' are untested."}, "notes": ["The surface stress is rough: in our test on one face of a metal, it went from 0.8 to 1.9 N/m with the mesh and the thickness.", "The cut breaks 28.3 Ga–Ga (2.79 to 2.97 Å) and 22.6 Zr–Ga (2.80 to 3.03 Å) bonds per nm², for the two new faces together.", "The slab's two sides differ, so its energy and stress are their means, and any pair of numbers is in the order of the terminations.", "The slab is bare and stoichiometric. A learned potential (PET-OMat) chose its cut and starting positions, from which r²SCAN relaxed it, with its middle held. A reconstruction may have been missed, and no other thickness was tried."], "structure": {"cell": {"a": 3.951, "c": 17.465}, "sites": [["Zr", "4e", 0, 0, 0.1184], ["Ga", "4c", 0, 0.5, 0], ["Ga", "4d", 0, 0.5, 0.25], ["Ga", "4e", 0, 0, 0.3767]], "relaxed_in": "r²SCAN", "starting_structure": "a calculated one from the Materials Project", "slab": {"atoms": 24, "thickness_A": 11.6, "surface_cell": {"a": 3.95, "b": 9.17, "gamma": 102.4}}}, "values": {"mean_surface_energy_J_per_m2": 1.37, "work_function_eV": [4.52, 4.15], "mean_tensile_surface_stress_averaged_over_directions_N_per_m": 1.6, "outer_atoms_move_out_from_slab_middle_A": [{"Ga": -0.04}, {"Ga": -0.2}]}, "ground_state": {"method": "r²SCAN", "program": "dft", "energy_above_hull_meV_per_atom": 0, "magnetic_order": "none"}, "notes_on_the_results": {"notes": ["Another cut of this face gives 1.34 J/m²."]}, "run_times": {"this_property": ["The learned potential PET-OMat, first guess at the structure, which DFT may not use (8 atoms): 7 s on 4 vCPUs (Intel Xeon).", "The learned potential PET-OMat, screening and relaxations of candidate slabs, 3 runs (at most 112 atoms): from 28 s (1 face) to 3.7 min (14 faces) on 16 vCPUs (AMD EPYC), summing to 5.0 min.", "r²SCAN relaxation in a fixed cell, 4 runs (cell with vacuum): from 36 s (16 atoms, 100 k-points, 5 steps) to 82 s (48 atoms, 20 k-points, 5 steps) on 16 vCPUs (Intel Xeon), summing to 4.7 min.", "r²SCAN single point, 5 runs: from 27 s (16 atoms, 714 k-points) to 2.1 min (48 atoms, 42 k-points, cell with vacuum) on 16 vCPUs, summing to 5.8 min.", "r²SCAN single point, 3 runs: from 59 s (8 atoms, 1,568 k-points) to 97 s (8 atoms, 1,428 k-points) on 4 vCPUs (Intel Xeon), summing to 3.7 min.", "Together these used 4.4 vCPU-hours.", "These runs were for 4 cuts of its faces together."]}}